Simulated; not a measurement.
{"formula": "YbCuW2O8", "space_group": "P2/c", "property": "surface energy and work function", "of": {"face": "(0 0 1)", "termination": "half a plane of YbCu, with O at 1.11 Å beneath it as cut"}, "method": {"name": "r²SCAN on a slab", "program": "dft", "known_error": "In our r²SCAN tests on four faces of Fe and Ni, work functions were 0.25 to 1.0 eV too low, and Fe's mean surface energy matched measurement; other magnets' are untested."}, "notes": ["The slab was started in the crystal's magnetic order, and no other was tried at the face.", "Its f electrons can settle in other orbitals than the crystal's, which isn't checked directly. In our tests that moved a metal's surface energy by about 0.1 J/m², and made an oxide's far too high.", "The surface stress is rough: in our test on one face of a metal, it went from 0.8 to 1.9 N/m with the mesh and the thickness.", "The moments are sizes, for each element's outermost atoms, however deep those lie. Each is within a sphere whose radius is about 0.4 of its atom's shortest bond, so a change in that bond at the face changes the value by that alone.", "The cut leaves half of one plane on each side, and a face that ends in a whole plane can have very different values.", "The slab is bare and stoichiometric. A learned potential (PET-OMat) chose its cut and starting positions, from which r²SCAN relaxed it. A reconstruction may have been missed, and no other thickness was tried.", "The values leave out spin–orbit coupling.", "The remaining notes are on the crystal's structure and ground state.", "r²SCAN binds trivalent Yb too weakly, by about 0.6 eV for each Yb atom beyond its usual error, and divalent YbCl₂ by 0.4, in our tests against measurement. It also puts Yb's filled 4f levels too high, which narrows the gap of a compound of divalent Yb or closes it.", "r²SCAN can give a metal moments that are too large, or that the real one lacks, and can choose the wrong order."], "caution": "Some of these results are doubtful; see the notes after them.", "structure": {"cell": {"a": 4.956, "b": 5.938, "c": 10.873, "beta": 114.53}, "sites": [["Yb", "2e", 0, 0.1738, 0.25], ["Cu", "2f", 0.5, 0.7785, 0.25], ["W", "4g", 0.2391, 0.3246, 0.9868], ["O", "4g", 0.1567, 0.4103, 0.61], ["O", "4g", 0.2169, 0.1326, 0.1084], ["O", "4g", 0.2767, 0.1421, 0.8623], ["O", "4g", 0.345, 0.3898, 0.4033]], "relaxed_in": "r²SCAN", "starting_structure": "a measured one from the Crystallography Open Database", "slab": {"atoms": 96, "thickness_A": 19.8, "surface_cell": {"a": 4.96, "b": 11.88, "gamma": 90.0}}}, "values": {"surface_energy_J_per_m2": 1.14, "work_function_eV": 3.27, "tensile_surface_stress_averaged_over_directions_N_per_m": -1.0, "outer_atoms_move_out_from_slab_middle_A": {"Cu": -1.03, "Yb": -0.36}, "moment_within_spheres_of_topmost_atoms_μB": {"Yb": 0.44}, "their_moment_within_spheres_in_the_crystal_μB": {"Yb": 0.68}}, "ground_state": {"method": "r²SCAN", "program": "dft", "energy_above_hull_meV_per_atom": 0, "magnetic_order": "ferromagnetic", "kind_of_order_is_decided_in_this_method": false}, "notes_on_the_results": {"notes": ["Relaxing forms new Cu–O bonds of 1.84 Å in place of severed ones.", "It moves Cu atoms by up to 1.2 Å, so the values are of a face that has rearranged, and may no longer end as it was cut.", "The cut breaks 10.2 Yb–O (2.23 to 2.35 Å) and 6.8 Cu–O (2.01 to 2.08 Å) bonds per nm², besides 3.4 Cu–O (2.64 Å) contacts, for the two new faces together.", "The remaining notes are on the crystal's structure and ground state.", "The magnetic order is undecided, since the lowest states are too close to rank with confidence.", "The ground state's Fermi level lies about 0.2 eV below a gap of about 1.3 eV, with 2 holes between them for every 24 atoms.", "With an open 4f shell on Yb, the crystal may really have a gap: in our tests r²SCAN left none in NaYbS₂, to which HSE06 gave 2.2 eV."]}, "run_times": {"this_property": ["The learned potential PET-OMat, first guess at the structure, which DFT may not use (24 atoms): 12 s on 4 vCPUs (AMD EPYC).", "The learned potential PET-OMat, screening and relaxations of candidate slabs, 3 runs (at most 96 atoms): from 2.2 min (1 face) to 15 min (14 faces) on 16 vCPUs, summing to 19 min.", "r²SCAN relaxation in a fixed cell, 4 runs (32 k-points, spin-polarised, cell with vacuum): from 3.9 min (48 atoms, 8 steps) to 17 min (96 atoms, 7 steps) on 16 vCPUs (Intel Xeon), summing to 41 min.", "r²SCAN single point, 7 runs (spin-polarised): from 2.7 min (48 atoms, 66 k-points, cell with vacuum) to 13 min (96 atoms, 55 k-points, cell with vacuum) on 16 vCPUs (Intel Xeon), summing to 48 min.", "Together these used 29 vCPU-hours.", "These runs were for 4 cuts of its faces together."]}}